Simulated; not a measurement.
{"formula": "VW", "space_group": "P2_1/m", "property": "orbital make-up of the electronic states", "method": {"name": "r²SCAN, with Löwdin's projections of the states", "program": "our DFT code", "known_error": "In our tests on 61 crystals, our DFT code and VASP agreed within 0.05 eV on a centre and 1 point on a share nine times in ten, but another choice of orbitals often changes a share by 10 to 60% of itself, and typically moves a centre by 0.1 eV, or by 0.3 for an early metal's d and 0.7 for a metal's p."}, "notes": ["Our DFT code projects the states on free atoms' orbitals, made orthogonal by Löwdin's method, and our own script averages over energy, so counts and shares are approximate.", "A shell's centre is the mean energy of the middle 80% of its filled states, over all its element's atoms, and its marks are the means around their 10% and 90% points. Its count includes its share of the bonds, so a formally empty shell has one too.", "Energies are from the Fermi level, and states are counted down to −17 eV. A shell may have gaps between its marks, so its centre is a mean and needn't be a level. Weight in a distant band can pull a mark far out, and the centre too.", "Densities of states are of both spins, and are converged to about 5%, except beside narrow peaks and in dips. Those at the Fermi level are averaged over about 0.1 eV, so beside a steep edge they take in its tail.", "The rest of the states lies in shells that aren't named, such as most elements' outer s, or in no orbital, as between the atoms. Most metals' empty p shells aren't projected on, so their neighbours' counts and shares take in part of that weight.", "These states are calculated without spin–orbit coupling, which would split W 5d."], "structure": {"cell": {"a": 2.705, "b": 4.345, "c": 5.046, "beta": 100.66}, "sites": [["V", "2e", 0.1259, 0.25, 0.3785], ["W", "2e", 0.6235, 0.25, 0.8706]], "relaxed_in": "r²SCAN", "starting_structure": "a calculated one from the Alexandria database"}, "values": {"filled_shells": {"V 3d": {"electrons_per_atom": 3.9, "centre_eV": -1.46, "lower_mark_eV": -3.6, "upper_mark_eV": -0.3}, "W 5d": {"electrons_per_atom": 5.1, "centre_eV": -2.44, "lower_mark_eV": -4.3, "upper_mark_eV": -0.7}}, "states_at_the_fermi_level_per_eV_per_atom": 0.9, "mean_states_per_eV_per_atom_in_ranges_from_the_fermi_level": {"−1.5 to 0 eV": 1.35, "−0.3 to 0 eV": 1.12, "0 to 0.3 eV": 0.65, "0 to 1.5 eV": 0.54}, "shares_at_the_fermi_level_percent": {"V 3d": 63, "W 5d": 23, "the rest": 14}, "states_at_the_fermi_level_per_eV_per_atom_of_its_element": {"V 3d": 1.14, "W 5d": 0.42}}, "ground_state": {"method": "r²SCAN", "program": "our DFT code", "energy_above_hull_meV_per_atom": 10, "magnetic_order": "none"}, "notes_on_the_results": {"notes": ["Within 1.5 eV of the Fermi level the density of states, per eV and atom and averaged over about 0.1 eV, is highest (1.68) at −0.75 eV. It stays above half of that from −2.43 to +0.03 eV, which reaches beyond those 1.5 eV. Within 1.5 eV of the Fermi level it is lowest (0.37) at +0.55 eV.", "The remaining notes are on the crystal's structure and ground state.", "The crystal lies 10 meV per atom above another structure of this formula, one from OQMD in space group Imma."]}, "run_times": {"this_property": ["Our DFT code, r²SCAN single point with density of states (4 atoms, 728 k-points, 4,875-point k-mesh for the density of states): 15 s on 16 vCPUs (Intel Xeon)."]}}